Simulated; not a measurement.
{"formula": "Fe5Pt4Au", "space_group": "P4/mmm", "property": "electric field gradients and quadrupole couplings", "method": {"name": "r²SCAN", "program": "dft", "known_error": "These runs use the DFT code's usual PAW data, as the ground state did."}, "notes": ["The gradients are for atoms at rest. Vzz is the tensor's principal value of largest size. A coupling is the size of eQVzz/h, for the isotope's tabulated quadrupole moment Q (Stone, IAEA, INDC(NDS)-0833, 2021). A site's number counts its element's sites in the structure's order.", "Spin–orbit coupling is left out, which can move the gradients at and beside Pt and Au. In our tests it moved some heavy elements' by next to nothing, and Bi's in Bi₂Se₃ by over half.", "The gradients are those of the magnetic state, whose order, uneven filling of the orbitals or slight distortion can give a site a gradient or an asymmetry that the structure's symmetry forbids. Where it makes a site's atoms differ, the largest is given. An NQR line leaves out the hyperfine field of that order, which would split it.", "The remaining notes are on the crystal's structure and ground state.", "r²SCAN puts the magnetic metals Cr, Fe and Co too low in energy beside many of their compounds, so one that has been made can seem unstable, most of all where that element is among its competing phases.", "r²SCAN can give a metal moments that are too large, or that the real one lacks, and can choose the wrong order."], "caution": "The crystal's structure or ground state is in some doubt; see the notes after the results.", "values": {"sites": {"Fe1": {"Vzz_1e21_V_per_m2": 2.58, "asymmetry": 0.0}, "Fe2": {"Vzz_1e21_V_per_m2": 2.7, "asymmetry": 0.0}, "Fe3": {"Vzz_1e21_V_per_m2": 5.22, "asymmetry": 0.0}, "Pt1": {"Vzz_1e21_V_per_m2": 7.55, "asymmetry": 0.0}, "Pt2": {"Vzz_1e21_V_per_m2": 6.33, "asymmetry": 0.0}, "Au": {"Vzz_1e21_V_per_m2": 0.91, "asymmetry": 0.0, "Vzz_axis": "along c", "isotope": "197Au", "quadrupole_coupling_size_MHz": 12.1, "highest_NQR_line_MHz": 6.04}}}, "structure": {"cell": {"a": 2.736, "c": 18.845}, "sites": [["Fe", "1a", 0, 0, 0], ["Fe", "2g", 0, 0, 0.1973], ["Fe", "2g", 0, 0, 0.3937], ["Pt", "2h", 0.5, 0.5, 0.0986], ["Pt", "2h", 0.5, 0.5, 0.296], ["Au", "1d", 0.5, 0.5, 0.5]], "relaxed_in": "r²SCAN", "starting_structure": "a calculated one from the Alexandria database"}, "ground_state": {"method": "r²SCAN", "program": "dft", "energy_above_hull_meV_per_atom": 28, "magnetic_order": "ferromagnetic", "kind_of_order_is_decided_in_this_method": false}, "notes_on_the_results": {"notes": ["By Löwdin's projections in the DFT code, Au's d orbitals hold 9.67 electrons, and dxy + dx²−y² − (dxz + dyz)/2 − dz² is +0.01, with z along the axis of Vzz. These counts move charge from anions to cations, so they compare only between sites with like neighbours, and to about 0.03 electron. A positive imbalance makes Vzz more positive, but uneven p orbitals, which aren't counted, often outweigh it.", "The gradient at Pt1 and Pt2 is what is left of large parts that cancel.", "The gradient at Au is less sure than the known error says. Those of linear gold(I) were 11 to 38% too small, and those of square-planar gold(III) up to 1.9 mm/s off, most of all where the measured one is near zero.", "At Fe1, Fe2, Fe3, Pt1 and Pt2, a coarser mesh of k-points may change the gradient by up to a quarter, or by 0.04 × 10²¹ V/m² where it is small.", "We haven't compared a gradient at Pt1 and Pt2 with measurement, so the known error doesn't cover it.", "The remaining notes are on the crystal's structure and ground state.", "The magnetic order is undecided, since the lowest states are too close to rank with confidence."]}, "run_times": {"this_property": ["r²SCAN single point with electric field gradients (10 atoms, 2,646 k-points, spin-polarised): 58 s on 16 vCPUs (Intel Xeon).", "r²SCAN single point with electric field gradients on a coarser k-mesh as a check (10 atoms, 1,296 k-points, spin-polarised): 2.1 min on 4 vCPUs (Intel Xeon).", "r²SCAN single point (10 atoms, 676 k-points, spin-polarised): 43 s on 16 vCPUs (AMD EPYC).", "Together these used 36 vCPU-minutes."]}}